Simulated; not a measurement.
{"formula": "MnFe4", "space_group": "Fmmm", "property": "magnetic ground state among collinear orders", "method": {"name": "r²SCAN", "program": "dft", "known_error": "On metals of V to Ni other than oxides and halides in our tests, it told rightly whether a magnet has a net moment or is an antiferromagnet in 82 of 96, made strong magnets' net moments 14% too large on average, and gave moments to 13 of 22 that have no magnetic order. Its competing phases and elements may have used one too. Put on one zero, their energies agreed within 0.13 meV per atom in nine of ten, but about one magnetic run in fifty ended in another state."}, "notes": ["The moments are spins alone, and a site's is that within a sphere whose radius is about 0.4 of its atom's shortest bond.", "A label such as Fe1 counts that element's sites, in the structure's order.", "r²SCAN puts the magnetic metals Cr, Fe and Co too low in energy beside many of their compounds, so one that has been made can seem unstable, most of all where that element is among its competing phases.", "r²SCAN can give a metal moments that are too large, or that the real one lacks, and can choose the wrong order."], "caution": "Some of these results are doubtful; see the notes after them.", "structure": {"cell": {"a": 2.98, "b": 4.047, "c": 20.065}, "sites": [["Mn", "4a", 0, 0, 0], ["Fe", "8i", 0, 0, 0.2004], ["Fe", "8i", 0, 0, 0.3979]], "relaxed_in": "r²SCAN", "starting_structure": "a calculated one from the Materials Project"}, "values": {"magnetic_order": "antiferromagnetic", "kind_of_order_is_decided_in_this_method": true, "net_moment_μB_per_formula_unit": 0.0, "site_moments_μB": {"Mn": [3.25, -3.25], "Fe1": [2.82, -2.82, 2.8, -2.8], "Fe2": [2.78, -2.78, 2.69, -2.69]}, "list_of_orders": [{"order": "the ground state's order (spins opposed in none of the Fe1–Fe2 pairs at 2.47 Å, none of the Fe1–Fe1 pairs at 2.49 Å, none of the Mn–Mn pairs at 2.51 Å and half of the Fe2–Mn pairs at 2.53 Å)", "energy_meV_per_magnetic_atom": -17.9}, {"order": "Fe opposed to Mn (spins opposed in none of the Fe1–Fe2 pairs at 2.47 Å, none of the Fe1–Fe1 pairs at 2.49 Å, none of the Mn–Mn pairs at 2.51 Å and all of the Fe2–Mn pairs at 2.53 Å)", "energy_meV_per_magnetic_atom": -0.6}, {"order": "parallel spins", "energy_meV_per_magnetic_atom": 0}, {"order": "spins opposed in all of the Fe1–Fe2 pairs at 2.47 Å, none of the Fe1–Fe1 pairs at 2.49 Å, none of the Mn–Mn pairs at 2.51 Å and none of the Fe2–Mn pairs at 2.53 Å", "energy_meV_per_magnetic_atom": 96}]}, "ground_state": {"method": "r²SCAN", "program": "dft", "energy_above_hull_meV_per_atom": 86}, "notes_on_the_results": {"notes": ["By their coarse meshes of k-points, the list's energies can be several meV off.", "Spins are parallel out to 2.51 Å, and opposed in half of the Fe2–Mn pairs at 2.53 Å and in none of the Fe1–Fe2 pairs at 2.83 Å.", "This is the lowest state found from 43 collinear starts. The list's distances and energies, per Mn or Fe atom, are from rougher runs with fewer k-points, on one structure close to the final one. With the two compared states relaxed and with the full k-points, this state lies 9.5 meV per Mn or Fe atom below parallel spins. The list leaves out further states, from +41 up."]}}